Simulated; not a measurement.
{"formula": "LiBrO4·3H2O", "space_group": "P6_3mc", "property": "Seebeck coefficient against doping and temperature", "of": {"carriers": "holes"}, "method": {"name": "Boltzmann equation at a constant relaxation time, on r²SCAN's bands with spin–orbit coupling and without rVV10", "program": "The DFT code and BoltzTraP2 26.3.1", "known_error": "In our only tests with gaps over 1 eV in r²SCAN, on three oxides and TiCoSb, whose gaps reach 2.2 eV, it fell short of all 14 measured coefficients, typically by a third."}, "notes": ["BoltzTraP2 interpolated the bands from 46 k-points that symmetry leaves distinct, and misses further points near the edges by about 2 meV.", "Each mass is that of one parabolic band with as many holes and the same conductivity or Seebeck coefficient.", "While one sign of carrier conducts, the coefficient depends on how the relaxation time changes with energy, and not on its length. The second set of values has scattering in proportion to the density of states, which in doped crystals missed measurements by more, nearly always falling short, and sometimes had the wrong sign.", "Doping only moves the Fermi level in the static crystal's bands, which is crude at 10²¹ per cm³. Phonon drag and polarons are left out, and whether the crystal can be so doped or so heated isn't calculated.", "The remaining notes are on the crystal's structure and ground state.", "The gap in r²SCAN+rVV10 is typically 20 to 30% too narrow, by our tests."], "caution": "Some of these results are doubtful; see the notes after them.", "structure": {"cell": {"a": 7.719, "c": 5.309}, "sites": [["Li", "2a", 0, 0, 0], ["H", "12d", 0.0652, 0.3301, 0.2463], ["Br", "2b", "1/3", "2/3", 0.7861], ["O", "2b", "1/3", "2/3", 0.0908], ["O", "6c", 0.1209, 0.8791, 0.2498], ["O", "6c", 0.4475, 0.5525, 0.6802]], "relaxed_in": "r²SCAN+rVV10", "starting_structure": "a measured one from the Crystallography Open Database"}, "values": {"net_doping_per_cm3": [1e+18, 1e+19, 1e+20, 1e+21], "seebeck_coefficient_microvolt_per_K": {"300 K": [724, 525, 326, 116], "600 K": [779, 581, 382, 187], "900 K": [827, 629, 431, 236]}, "seebeck_coefficient_with_scattering_by_density_of_states_microvolt_per_K": {"300 K": [744, 545, 345, 123], "600 K": [756, 558, 358, 149], "900 K": [783, 585, 386, 184]}, "seebeck_coefficient_by_axis_microvolt_per_K": {"a": {"300 K": [760, 562, 368, 223], "600 K": [912, 714, 516, 318], "900 K": [935, 736, 538, 337]}, "c": {"300 K": [723, 524, 325, 113], "600 K": [772, 574, 376, 178], "900 K": [817, 619, 421, 225]}}, "conductivity_over_relaxation_time_1e18_per_ohm_m_s": {"300 K": [0.0067, 0.067, 0.67, 6.4], "600 K": [0.0053, 0.053, 0.53, 4.8], "900 K": [0.0039, 0.039, 0.39, 3.6]}, "conductivity_over_relaxation_time_by_axis_1e18_per_ohm_m_s": {"a": {"300 K": [0.00021, 0.0021, 0.021, 0.21], "600 K": [0.00037, 0.0037, 0.038, 0.43], "900 K": [0.00049, 0.0049, 0.05, 0.52]}, "c": {"300 K": [0.02, 0.2, 2.0, 19], "600 K": [0.015, 0.15, 1.5, 14], "900 K": [0.011, 0.11, 1.1, 9.9]}}, "fermi_level_below_the_valence_band_top_eV": {"300 K": [-0.17, -0.11, -0.05, 0.03], "600 K": [-0.38, -0.26, -0.14, -0.01], "900 K": [-0.62, -0.44, -0.26, -0.07]}, "conductivity_mass_in_electron_masses": {"300 K": [4.2, 4.2, 4.2, 4.4], "600 K": [5.3, 5.3, 5.3, 5.8], "900 K": [7.2, 7.2, 7.2, 7.8]}, "seebeck_mass_in_electron_masses": {"300 K": [6.0, 5.9, 5.8, 4.3], "600 K": [4.6, 4.6, 4.5, 4.3], "900 K": [4.4, 4.4, 4.4, 4.3]}, "highest_power_factor_over_relaxation_time_1e10_W_per_m_K2_s": {"300 K": 11, "600 K": 17, "900 K": 20}, "doping_at_that_power_factor_per_cm3": {"300 K": 5e+20, "600 K": 1e+21, "900 K": 1e+21}, "seebeck_coefficient_at_that_power_factor_microvolt_per_K": {"300 K": 188, "600 K": 187, "900 K": 236}, "gap_of_these_bands_eV": 4.1}, "ground_state": {"method": "r²SCAN+rVV10", "program": "dft", "energy_above_hull_meV_per_atom": 93, "magnetic_order": "none"}, "notes_on_the_results": {"notes": ["The bands have a gap of 4.10 eV, against a gap of 4.10 eV without spin–orbit coupling.", "Within 0.3 eV of their top, the valence bands have maxima at K (one valley), at M (3 valleys, 0.13 eV lower), at K (one valley, 0.17 eV lower), at Γ (one valley, shared by 2 bands, 0.19 eV lower) and further off at other points. Valleys with a barrier of under 15 meV between them count as one.", "The values without an axis are for grains of all orientations side by side. It can conduct under 5% as well in the plane of a and b as it does at best, so the coefficient there is of little use.", "The highest power factor is sought among the dopings of 10¹⁷ to 10²¹ per cm³ that give the coefficient the carriers' own sign, and leave the Fermi level within 0.5 eV of the gap. At 600 and 900 K it is still rising at one of those limits.", "The remaining notes are on the crystal's structure and ground state.", "Its volume ends 7% smaller than in the measured structure from which it began. The calculation leaves out thermal and zero-point expansion."]}, "run_times": {"this_property": ["r²SCAN single point, 2 runs (30 atoms): 11 s (45 k-points) and 18 s (175 k-points) on 4 vCPUs (AMD EPYC).", "r²SCAN single point with band energies (30 atoms, 45 k-points, bands at 43 k-points): 10 s on 16 vCPUs (AMD EPYC).", "r²SCAN single point with band energies (30 atoms, 45 k-points, bands at 8 k-points): 14 s on 4 vCPUs (AMD EPYC).", "r²SCAN+SOC single point with band energies, 2 runs (30 atoms, 45 k-points): 30 s (bands at 20 k-points) and 62 s (bands at 54 k-points) on 16 vCPUs (Intel Xeon).", "BoltzTraP2, band interpolation and Boltzmann transport (30 atoms, 28 bands, 46 irreducible k-points): 8 s on 4 vCPUs (AMD EPYC).", "BoltzTraP2, band interpolation and search for valleys (30 atoms, 28 bands, 46 irreducible k-points): 3 s on 4 vCPUs (AMD EPYC).", "Together these used 31 vCPU-minutes."]}}